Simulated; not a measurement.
{"formula": "Cu2HgSnTe2Se2", "space_group": "C2", "property": "surface energy and work function", "of": {"face": "(0 0 1)", "termination": "half a plane of Hg, with Te at 0.61 Å beneath it as cut"}, "method": {"name": "r²SCAN+rVV10 on a slab", "program": "dft", "known_error": "In our r²SCAN tests, work functions were 0.2 eV too low on average and up to 0.7 (37 faces of 16 crystals), and five elements' mean surface energies within 21% of measurement; compounds' are untested."}, "notes": ["The surface stress is rough: in our test on one face of a metal, it went from 0.8 to 1.9 N/m with the mesh and the thickness.", "The cut leaves half of one plane on each side, and a face that ends in a whole plane can have very different values.", "The cut breaks 5.0 Cu–Te (2.57 Å), 2.5 Hg–Se (2.70 Å) and 2.5 Hg–Te (2.80 Å) bonds per nm², for the two new faces together.", "The slab is bare and stoichiometric. A learned potential (PET-OMat) chose its cut and starting positions, from which r²SCAN+rVV10 relaxed it. A reconstruction may have been missed, and no other thickness was tried.", "The values leave out spin–orbit coupling.", "The remaining notes are on the crystal's structure and ground state.", "r²SCAN+rVV10 puts Cu's and Ag's filled d levels too high, so such a compound's gap is typically 0.6 to 1.1 eV too narrow, and can close."], "caution": "Some of these results are doubtful; see the notes after them.", "structure": {"cell": {"a": 13.254, "b": 6.028, "c": 6.018, "beta": 116.4}, "sites": [["Cu", "4c", 0.2499, 0, 0.2766], ["Hg", "2a", 0, 0.4976, 0], ["Sn", "2b", 0, 0.0284, 0.5], ["Te", "4c", 0.1451, 0.7609, 0.8873], ["Se", "4c", 0.14, 0.2514, 0.3918]], "relaxed_in": "r²SCAN+rVV10", "starting_structure": "a calculated one from the Open Quantum Materials Database", "slab": {"atoms": 48, "thickness_A": 16.2, "surface_cell": {"a": 6.03, "b": 13.25, "gamma": 90.0}}}, "values": {"surface_energy_J_per_m2": 0.48, "work_function_eV": null, "tensile_surface_stress_averaged_over_directions_N_per_m": 0.3, "outer_atoms_move_out_from_slab_middle_A": {"Hg": -1.2}}, "ground_state": {"method": "r²SCAN+rVV10", "program": "dft", "energy_above_hull_meV_per_atom": 23, "magnetic_order": "none"}, "notes_on_the_results": {"notes": ["The crystal has next to no gap, but the slab has one of 0.42 eV, and its Fermi level is taken at the middle of that. So its levels are unreliable, and aren't given as values.", "Relaxing moves Hg atoms by up to 1.2 Å, so the values are of a face that has rearranged, and may no longer end as it was cut."]}, "run_times": {"this_property": ["The learned potential PET-OMat, first guess at the structure, which DFT may not use (8 atoms): 9 s on 4 vCPUs (Intel Xeon).", "The learned potential PET-OMat, screening and relaxations of candidate slabs, 3 runs (at most 112 atoms): from 40 s (1 face) to 3.1 min (15 faces) on 16 vCPUs, summing to 5.2 min.", "r²SCAN+rVV10 relaxation in a fixed cell, 5 runs (cell with vacuum): from 1.9 min (24 atoms, 36 k-points, 7 steps) to 4.4 min (48 atoms, 18 k-points, 7 steps) on 16 vCPUs (AMD EPYC), summing to 15 min.", "r²SCAN+rVV10 single point, 10 runs: from 51 s (8 atoms, 891 k-points) to 3.7 min (48 atoms, 45 k-points, cell with vacuum) on 16 vCPUs (AMD EPYC), summing to 22 min.", "r²SCAN+rVV10 single point with band energies, 3 runs (cell with vacuum): from 96 s (24 atoms, 81 k-points, bands at 16 k-points) to 4.2 min (48 atoms, 40 k-points, bands at 17 k-points) on 16 vCPUs (AMD EPYC), summing to 9.7 min.", "Together these used 14 vCPU-hours.", "These runs were for 5 cuts of its faces together."]}}